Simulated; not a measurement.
{"formula": "Ag2MnInS4", "space_group": "I-4", "property": "band gap", "method": {"name": "HSE06, without phonons or spin–orbit coupling", "program": "dft", "known_error": "In our tests HSE06 and r²SCAN disagreed on which magnets are half-metals, as on Co₂MnSi and Co₂FeSi, and we have no test of one spin's gap against measurement."}, "notes": ["HSE06 exaggerates a metal's splitting of the spins, and can make a half-metal of one that really has no such gap, or no moments.", "The calculation keeps the crystal's symmetry, so it could miss a gap that needs orbitals or charges to order, or atoms to pair.", "The remaining notes are on the crystal's structure and ground state.", "Without a U, r²SCAN can turn an insulating sulfide or selenide with moments into a metal, as r²SCAN did GaV₄S₈ in our tests, though most such metals had no gap in HSE06 either.", "r²SCAN can give a metal moments that are too large, or that the real one lacks, and can choose the wrong order."], "caution": "The crystal's structure or ground state is in some doubt; see the notes after the results.", "values": {"band_gap_eV": 0.0, "gap_of_one_spin_eV": 2.82}, "structure": {"cell": {"a": 5.762, "c": 11.118}, "sites": [["Ag", "2a", 0, 0, 0], ["Ag", "2c", 0, 0.5, 0.25], ["Mn", "2b", 0, 0, 0.5], ["In", "2d", 0, 0.5, 0.75], ["S", "8g", 0.2327, 0.2394, 0.6201]], "relaxed_in": "r²SCAN", "starting_structure": "a calculated one from the Alexandria database"}, "ground_state": {"method": "r²SCAN", "program": "dft", "energy_above_hull_meV_per_atom": 45, "band_gap_eV": 0.0, "magnetic_order": "ferromagnetic"}, "notes_on_the_results": {"notes": ["It is a half-metal in HSE06: the minority spin has a gap of 2.82 eV, with the Fermi level about 0.6 eV above the gap's lower edge.", "In r²SCAN it is a half-metal too.", "The remaining notes are on the crystal's structure and ground state.", "The Mn ions lie on a symmetry axis and, by a rough count from the net moment, may have their d level partly filled. Uniform strains that split it led to no clearly lower state, but no run started from a Jahn–Teller distortion that alternates from ion to ion. So r²SCAN could have missed a gap that needs such a distortion, or an order of the orbitals or charges."]}, "run_times": {"this_property": ["HSE06 single point with band energies, 2 runs (8 atoms, 75 k-points, bands at 10 k-points, spin-polarised): 46 to 51 s each on 16 vCPUs (AMD EPYC).", "PBEsol+U single point, 2 runs (8 atoms, 16 k-points, spin-polarised): 6 to 8 s each on 4 vCPUs (AMD EPYC).", "PBEsol+U search for the lowest filling of the orbitals (8 atoms, 16 k-points, spin-polarised, light settings): 4 s on 4 vCPUs (AMD EPYC).", "Together these used 27 vCPU-minutes."]}}